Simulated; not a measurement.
{"formula": "Ac4ThP5", "space_group": "I4/m", "property": "relaxed structure and formation energy", "method": {"name": "r²SCAN+rVV10", "program": "our DFT code", "known_error": "On compounds with a large volume per atom in our tests, it missed measured formation enthalpies by 0.06 eV per atom and volumes by 1.7% on average."}, "notes": ["A learned potential took the relaxation's first steps, and DFT finished it. No distortion of lower symmetry was looked for, except any that an order of spins or orbitals brings, so the crystal may be unstable against one.", "The values with spin–orbit coupling rest on a further run, with no atom moved. All the others leave it out. In our tests on ThN and ThTe, the coupling raised the formation energy by 0.01 eV per atom in our DFT code, but by 0.06 and 0.03 in VASP.", "The hull is built from a list of measured and predicted phases of these elements, in the same method. Most of those were relaxed by a learned potential and then loosely by DFT, which in a few left the potential's cell as it was.", "In our tests the cohesive energies of Th to Cm missed by up to 1 eV per atom.", "The states at the Fermi level are averaged over about 0.1 eV.", "A label such as P1 counts that element's sites, in the structure's order.", "The formation energy is relative to fcc Ac, fcc Th and black P (measured enthalpies usually start from red P or else from white P, which lies higher).", "Our list of phases has no other structure of this formula, so none was compared."], "structure": {"cell": {"a": 9.781, "c": 6.188}, "sites": [["Ac", "8h", 0.1998, 0.402, 0], ["Th", "2a", 0, 0, 0], ["P", "2b", 0, 0, 0.5], ["P", "8h", 0.0954, 0.7136, 0]], "relaxed_in": "r²SCAN+rVV10", "before_relaxation": {"source": "a calculated one from the Alexandria database", "space_group": "I4/m", "cell": {"a": 9.788, "c": 6.193}, "sites": [["Ac", "8h", 0.1999, 0.4019, 0], ["Th", "2a", 0, 0, 0], ["P", "2b", 0, 0, 0.5], ["P", "8h", 0.0952, 0.7137, 0]]}}, "values": {"formation_energy_eV_per_atom": -1.74, "energy_above_hull_meV_per_atom": 9, "cohesive_energy_eV_per_atom": 5.68, "band_gap_eV": 0.0, "states_at_fermi_level_per_eV_per_atom": 0.23, "unenhanced_sommerfeld_coefficient_mJ_per_K2_per_mol_of_atoms": 0.53, "density_g_per_cm3": 7.26, "volume_Å3_per_atom": 29.6, "magnetic_order": "none", "formation_energy_with_spin_orbit_eV_per_atom": -1.738, "band_gap_with_spin_orbit_eV": 0.0, "states_at_fermi_level_with_spin_orbit_per_eV_per_atom": 0.23, "dimensions_of_bonding": 3, "is_polar": false, "nearest_neighbours_Å": {"Th–P": 2.95, "Ac–P": 3.09}, "neighbours": {"Ac": "6 P at 3.09 to 3.21 Å [AcP₆ octahedron, angles 84 to 93°]", "Th": "6 P (4 at 2.95 and 2 at 3.09 Å) [ThP₆ octahedron]", "P1": "4 Ac at 3.09 Å and 2 Th at 3.09 Å", "P2": "1 Th at 2.95 Å and 5 Ac (3 at 3.10, 1 at 3.12 and 1 at 3.21 Å)"}, "lowest_mixture_of_other_formulas": [{"formula": "Ac5ThP6", "space_group": "C2/m", "share_of_atoms": 0.96, "formation_energy_eV_per_atom": -1.749, "structure_is_from": "Alexandria"}, {"formula": "ThP", "space_group": "Fm-3m", "share_of_atoms": 0.04, "formation_energy_eV_per_atom": -1.739, "structure_is_from": "the Materials Project"}], "energy_above_that_mixture_meV_per_atom": 9}, "notes_on_the_results": {"notes": ["Through its 6 P, Ac shares edges with 9 Ac and 3 Th, and corners with 5 Ac (Ac–P–Ac 174 to 180°) and 1 Th. Through its 6 P, Th shares edges with 12 Ac, and corners with 4 Ac and 2 Th (Th–P–Th 180°).", "Actinium and thorium have no stable isotopes, so this crystal is radioactive.", "No lower state came from starting with parallel spins."]}, "run_times": {"relaxation_and_ground_state": ["The learned potential PET-MAD, first guess at the structure, which DFT may not use (10 atoms): 12 s on 4 vCPUs (AMD EPYC).", "Our DFT code, r²SCAN+rVV10 single point, 2 runs (10 atoms): 16 s (108 k-points, light settings) and 70 s (32 k-points, spin-polarised) on 4 vCPUs (Intel Xeon).", "Our DFT code, r²SCAN+rVV10 single point, 3 runs (10 atoms): from 12 s (320 k-points) to 27 s (108 k-points, spin-polarised, light settings) on 16 vCPUs, summing to 57 s.", "Our DFT code, r²SCAN+rVV10 relaxation (10 atoms, 160 k-points, 6 steps): 69 s on 16 vCPUs (Intel Xeon).", "Our DFT code, r²SCAN+rVV10 single point with band energies (10 atoms, 160 k-points, bands at 112 k-points): 26 s on 16 vCPUs (Intel Xeon).", "Our DFT code, r²SCAN+rVV10 single point with density of states (10 atoms, 81 k-points, 648-point k-mesh for the density of states): 17 s on 16 vCPUs (Intel Xeon).", "Our DFT code, r²SCAN+rVV10+SOC single point with density of states (10 atoms, 81 k-points, 648-point k-mesh for the density of states): 4.1 min on 16 vCPUs (Intel Xeon).", "Together these used 2.0 vCPU-hours."]}}